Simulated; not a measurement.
{"formula": "Ce5PaN6", "space_group": "C2/m", "property": "magnetic ground state among collinear orders", "method": {"name": "r²SCAN", "program": "dft", "known_error": "On compounds of Ce, Yb and the actinides in our tests, it told rightly whether a magnet has a net moment or is an antiferromagnet in 29 of 41, and gave moments to 30 of 43 that have no magnetic order. Its competing phases and elements may have used any of our builds. Put on one zero, their energies agreed within 0.13 meV per atom in nine of ten, but about one magnetic run in fifty ended in another state."}, "notes": ["The moments are spins alone, and a site's is that within a sphere whose radius is about 0.4 of its atom's shortest bond.", "A label such as Ce1 counts that element's sites, in the structure's order.", "The values with spin–orbit coupling rest on a further run, with no atom moved and the spins started along c. All the others leave it out. A small change in Ce's spin doesn't show that the coupling matters little.", "Few compounds of Pa have been made, so a missing competing phase is likelier than usual.", "r²SCAN leaves the 4f electron of trivalent Ce at the Fermi level, which can make an insulator a metal. A partly filled 4f shell has several states in r²SCAN, and a calculation can end in one that is up to 0.1 eV per atom above the lowest.", "DFT can miss strong correlation in the 5f bands of protactinium, so the real states at the Fermi level may be quite different.", "r²SCAN can give a metal moments that are too large, or that the real one lacks, and can choose the wrong order.", "The moment on Ce is the spin alone, without the orbital moment, which opposes the spin and is usually larger."], "caution": "Some of these results are doubtful; see the notes after them.", "structure": {"cell": {"a": 6.212, "b": 10.751, "c": 6.205, "beta": 109.46}, "sites": [["Ce", "2a", 0, 0, 0], ["Ce", "4g", 0, 0.3319, 0], ["Ce", "4h", 0, 0.1663, 0.5], ["Pa", "2d", 0, 0.5, 0.5], ["N", "4i", 0.2663, 0, 0.7391], ["N", "8j", 0.2348, 0.3436, 0.7353]], "relaxed_in": "r²SCAN", "starting_structure": "a calculated one from the Alexandria database"}, "values": {"magnetic_order": "antiferromagnetic", "kind_of_order_is_decided_in_this_method": false, "net_moment_μB_per_formula_unit": 0.0, "site_moments_μB": {"Ce1": [0.66, -0.66], "Ce2": [0.66, -0.66], "Ce3": [0.61, -0.61], "Pa": [0.05, -0.05], "N1": [0.04, -0.04]}, "with_spin_orbit": {"sizes_of_spin_moments_μB": {"Ce": 0.62}}, "without_it_on_the_same_k_points": {"sizes_of_spin_moments_μB": {"Ce": 0.64}}, "list_of_orders": [{"order": "the ground state's order (spins opposed in all of the Ce1–Ce2 pairs at 3.57 Å, all of the Ce2–Ce2 pairs at 3.57 Å, none of the Ce1–Ce3 pairs at 3.58 Å, none of the Ce1–Ce2 pairs at 3.59 Å, none of the Ce2–Ce2 pairs at 3.61 Å, all of the Ce1–Ce3 pairs at 5.07 Å and none of the Ce2–Ce3 pairs at 5.07 Å)", "energy_meV_per_magnetic_atom": -1.0}, {"order": "spins opposed in all of the Ce1–Ce2 pairs at 3.57 Å, half of the Ce2–Ce2 pairs at 3.57 Å, half of the Ce1–Ce3 pairs at 3.58 Å, half of the Ce1–Ce2 pairs at 3.59 Å, all of the Ce2–Ce2 pairs at 3.61 Å, none of the Ce1–Ce3 pairs at 5.07 Å and none of the Ce2–Ce3 pairs at 5.07 Å", "energy_meV_per_magnetic_atom": -0.9}, {"order": "parallel spins", "energy_meV_per_magnetic_atom": 0}, {"order": "spins opposed in all of the Ce1–Ce2 pairs at 3.57 Å, half of the Ce2–Ce2 pairs at 3.57 Å, half of the Ce1–Ce3 pairs at 3.58 Å, half of the Ce1–Ce2 pairs at 3.59 Å, all of the Ce2–Ce2 pairs at 3.61 Å, all of the Ce1–Ce3 pairs at 5.07 Å and all of the Ce2–Ce3 pairs at 5.07 Å", "energy_meV_per_magnetic_atom": 9.1}]}, "ground_state": {"method": "r²SCAN", "program": "dft", "energy_above_hull_meV_per_atom": 0}, "notes_on_the_results": {"notes": ["By their coarse meshes of k-points, the list's energies can be several meV off.", "The magnetic order is undecided, since the lowest states are too close to rank with confidence. One of them has a net moment of 4.1 μB per formula unit, and the values are for another. Spins are opposed in all of the Ce1–Ce2 pairs at 3.57 Å and in all of the Ce2–Ce2 pairs at 3.57 Å. The spins form (010) layers 1.8 Å apart, three up and three down. The pairs that N bridges at over 140° are Ce–N–Ce at 5.07 Å (173 to 174°), 1/3 opposed.", "This is the lowest state found from 31 collinear starts. The list's distances and energies, per Ce, are from rougher runs with fewer k-points, on the structure relaxed from parallel spins. With the full k-points, and relaxed only where that promised a gain, this state lies 0.7 meV per Ce below parallel spins. Relaxing this order promised next to no gain, so its structure is the one to which the parallel start relaxed. The list leaves out further states, from +0.1 up."]}}